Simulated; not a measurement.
{"formula": "BaYBS4", "space_group": "P2_1/m", "property": "elastic stiffness", "method": {"name": "r²SCAN, from the stresses under strains of about 1% with the atoms relaxed, at 0 K", "program": "dft", "known_error": "In our tests of r²SCAN on semiconductors and insulators without moments, the bulk modulus was typically 6% from the measured one (167 crystals), and the shear modulus 4%, mostly too high (57)."}, "notes": ["The constants are the independent ones, in Voigt's notation, with x along a and y in the plane of a and b.", "The remaining notes are on the crystal's structure and ground state.", "The gap in r²SCAN is typically 20 to 30% too narrow, by our tests."], "structure": {"cell": {"a": 6.126, "b": 6.415, "c": 8.344, "beta": 108.53}, "sites": [["Ba", "2e", 0.2181, 0.25, 0.4262], ["Y", "2e", 0.2715, 0.25, 0.9491], ["B", "2e", 0.7096, 0.25, 0.8168], ["S", "2e", 0.8937, 0.25, 0.0534], ["S", "2e", 0.8946, 0.25, 0.6628], ["S", "4f", 0.4916, 0.5098, 0.2249]], "relaxed_in": "r²SCAN", "starting_structure": "a calculated one from the Alexandria database"}, "values": {"bulk_modulus_GPa": null, "shear_modulus_GPa": null, "young_modulus_GPa": null, "poisson_ratio": null, "elastically_stable": false, "elastic_constants_GPa": {"C11": 89.3, "C12": 30.4, "C13": 32.6, "C22": 91.2, "C23": 27.5, "C33": 109, "C44": 29.5, "C55": 27.5, "C66": -9.3, "C15": -23.1, "C25": 0.9, "C35": 0.4, "C46": -4.6}, "density_g_per_cm3": 3.9}, "ground_state": {"method": "r²SCAN", "program": "dft", "energy_above_hull_meV_per_atom": 35, "magnetic_order": "none"}, "notes_on_the_results": {"notes": ["The crystal is mechanically unstable, and has no moduli: a strain in the proportions ε₄ = 0.1, ε₆ = 1 lowers its energy."]}, "run_times": {"this_property": ["r²SCAN relaxation in a fixed cell for the elastic constants, 9 runs (14 atoms, 60 k-points): from 11 s (4 steps) to 20 s (5 steps) on 16 vCPUs (AMD EPYC), summing to 2.2 min."]}}